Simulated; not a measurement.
{"formula": "ScNb5Mo6", "space_group": "Immm", "property": "relaxed structure and formation energy", "method": {"name": "r²SCAN", "program": "dft", "known_error": "On alloys and other crystals with few anions or none in our tests, it missed measured formation enthalpies by 0.05 eV per atom and volumes by 1.5% on average. Its competing phases and elements may have used any of our builds. Put on one zero, their energies agreed within 0.13 meV per atom in nine of ten, but about one magnetic run in fifty ended in another state."}, "notes": ["A learned potential took the relaxation's first steps, and DFT finished it. No distortion of lower symmetry was looked for, except any that an order of spins or orbitals brings, so the crystal may be unstable against one.", "The hull is built from a list of measured and predicted phases of these elements, in the same method. Most of those were relaxed by a learned potential and then loosely by DFT, which in a few left the potential's cell as it was.", "In our tests the cohesive energies of 22 transition metals missed by 0.4 eV per atom on average, and a compound carries its elements' errors in proportion.", "The states at the Fermi level are averaged over about 0.1 eV.", "A label such as Nb1 counts that element's sites, in the structure's order.", "Our list of phases has no other structure of this formula, so none was compared."], "values": {"formation_energy_eV_per_atom": -0.029, "energy_above_hull_meV_per_atom": 92, "cohesive_energy_eV_per_atom": 5.86, "band_gap_eV": 0.0, "states_at_fermi_level_per_eV_per_atom": 0.88, "unenhanced_sommerfeld_coefficient_mJ_per_K2_per_mol_of_atoms": 2.06, "density_g_per_cm3": 8.9, "volume_Å3_per_atom": 16.87, "magnetic_order": "none", "dimensions_of_bonding": 3, "is_polar": false, "nearest_neighbours_Å": {"Nb–Mo": 2.77, "Sc–Mo": 2.83}, "neighbours": {"Sc": "8 Mo (4 at 2.83 and 4 at 2.85 Å) and 6 Nb (4 at 3.21 and 2 at 3.23 Å)", "Nb1": "8 Mo (4 at 2.77 and 4 at 2.82 Å), 2 Sc at 3.23 Å and 4 Nb at 3.24 Å", "Nb2": "8 Mo (4 at 2.77 and 4 at 2.78 Å) and 6 Nb at 3.24 Å", "Nb3": "8 Mo (2 at 2.77, 2 at 2.81 and 4 at 2.82 Å), 2 Sc at 3.21 Å and 4 Nb at 3.24 Å", "Mo1": "6 Nb (4 at 2.77 and 2 at 2.81 Å), 2 Sc at 2.83 Å and 6 Mo (1 at 3.12, 4 at 3.26 and 1 at 3.35 Å)", "Mo2": "7 Nb (2 at 2.77, 2 at 2.78 and 3 at 2.82 Å), 1 Sc at 2.85 Å and 6 Mo at 3.17 to 3.29 Å"}, "lowest_mixture_of_other_formulas": [{"formula": "Nb4Mo5", "space_group": "P-3m1", "share_of_atoms": 0.75, "formation_energy_eV_per_atom": -0.133, "structure_is_by_analogy": true}, {"formula": "NbMo", "space_group": "Pm-3m", "share_of_atoms": 0.167, "formation_energy_eV_per_atom": -0.13, "structure_is_from": "OQMD"}, {"formula": "Sc", "share_of_atoms": 0.083}], "energy_above_that_mixture_meV_per_atom": 92}, "structure": {"cell": {"a": 4.569, "b": 6.47, "c": 13.694}, "sites": [["Sc", "2a", 0, 0, 0], ["Nb", "2d", 0.5, 0, 0.5], ["Nb", "4i", 0, 0, 0.3327], ["Nb", "4j", 0.5, 0, 0.1648], ["Mo", "4h", 0, 0.2408, 0.5], ["Mo", "8l", 0, 0.254, 0.1697]], "relaxed_in": "r²SCAN", "before_relaxation": {"source": "a calculated one from the Alexandria database", "space_group": "Immm", "cell": {"a": 4.601, "b": 6.494, "c": 13.71}, "sites": [["Sc", "2a", 0, 0, 0], ["Nb", "2d", 0.5, 0, 0.5], ["Nb", "4i", 0, 0, 0.3327], ["Nb", "4j", 0.5, 0, 0.1649], ["Mo", "4h", 0, 0.2414, 0.5], ["Mo", "8l", 0, 0.2536, 0.1693]]}}, "notes_on_the_results": {"notes": ["The formation energy is relative to hcp Sc (ferromagnetic in r²SCAN, unlike the real metal; the moments lower that metal by about 40 meV per Sc atom), bcc Nb and bcc Mo.", "No lower state came from starting with parallel or opposed spins."]}, "run_times": {"relaxation_and_ground_state": ["The learned potential PET-MAD, first guess at the structure, which DFT may not use (12 atoms): 14 s on 4 vCPUs (Intel Xeon).", "r²SCAN single point, 16 runs (12 atoms): from 19 s (160 k-points, light settings) to 55 s (160 k-points, spin-polarised, light settings) on 4 vCPUs (Intel Xeon), summing to 11 min.", "r²SCAN single point, 4 runs: from 10 s (12 atoms, 480 k-points) to 12 s (24 atoms, 80 k-points, spin-polarised, light settings) on 16 vCPUs (AMD EPYC), summing to 43 s.", "r²SCAN relaxation, 2 runs (12 atoms, 5 steps): 10 s (480 k-points) and 11 s (192 k-points) on 16 vCPUs (AMD EPYC).", "r²SCAN single point with band energies (12 atoms, 240 k-points, bands at 194 k-points): 9 s on 16 vCPUs (AMD EPYC).", "Together these used 65 vCPU-minutes."]}}